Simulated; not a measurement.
{"formula": "ZrAu6In", "space_group": "C2/m", "property": "electric field gradients and quadrupole couplings", "method": {"name": "r²SCAN", "program": "dft", "known_error": "These runs use's own PAW data, which differ from the ground state's."}, "notes": ["The gradients are for atoms at rest. Vzz is the tensor's principal value of largest size. A coupling is the size of eQVzz/h, for the isotope's tabulated quadrupole moment Q (Stone, IAEA, INDC(NDS)-0833, 2021). A site's number counts its element's sites in the structure's order.", "Spin–orbit coupling is left out, which can move the gradients at and beside Au and In. In our tests it moved some heavy elements' by next to nothing, and Bi's in Bi₂Se₃ by over half."], "caution": "Some of these results are doubtful; see the notes after them.", "structure": {"cell": {"a": 9.257, "b": 4.248, "c": 8.279, "beta": 115.75}, "sites": [["Zr", "2a", 0, 0, 0], ["Au", "4i", 0.2462, 0, 0.3693], ["Au", "4i", 0.2545, 0, 0.8799], ["Au", "4i", 0.4987, 0, 0.7509], ["In", "2c", 0, 0, 0.5]], "relaxed_in": "r²SCAN", "starting_structure": "a calculated one from the Alexandria database"}, "values": {"sites": {"Zr": {"Vzz_1e21_V_per_m2": -3.24, "asymmetry": 0.53, "isotope": "91Zr", "quadrupole_coupling_size_MHz": 13.8, "highest_NQR_line_MHz": 3.94}, "Au1": {"Vzz_1e21_V_per_m2": 6.37, "asymmetry": 0.26, "Vzz_axis": "at 16° to its shortest bond (to Zr)", "isotope": "197Au", "quadrupole_coupling_size_MHz": 84.3, "highest_NQR_line_MHz": 42.6}, "Au2": {"Vzz_1e21_V_per_m2": 2.61, "asymmetry": 0.58, "Vzz_axis": "along b", "isotope": "197Au", "quadrupole_coupling_size_MHz": 34.6, "highest_NQR_line_MHz": 18.2}, "Au3": {"Vzz_1e21_V_per_m2": -5.19, "asymmetry": 0.49, "Vzz_axis": "along a", "isotope": "197Au", "quadrupole_coupling_size_MHz": 68.6, "highest_NQR_line_MHz": 35.6}, "In": {"Vzz_1e21_V_per_m2": 6.19, "asymmetry": 0.05, "isotope": "115In", "quadrupole_coupling_size_MHz": 115, "highest_NQR_line_MHz": 19.2}}}, "ground_state": {"method": "r²SCAN", "program": "dft", "energy_above_hull_meV_per_atom": 31, "magnetic_order": "none"}, "notes_on_the_results": {"notes": ["At Au2, a coarser mesh of k-points changes the gradient by 6%.", "By Löwdin's projections in the DFT code, Au1's d orbitals hold 9.70 electrons, and dxy + dx²−y² − (dxz + dyz)/2 − dz² is +0.02, with z along the axis of Vzz; Au2's d orbitals hold 9.64 electrons, and dxy + dx²−y² − (dxz + dyz)/2 − dz² is −0.01, with z along the axis of Vzz; Au3's d orbitals hold 9.67 electrons, and dxy + dx²−y² − (dxz + dyz)/2 − dz² is −0.03, with z along the axis of Vzz. These counts move charge from anions to cations, so they compare only between sites with like neighbours, and to about 0.03 electron. A positive imbalance makes Vzz more positive, but uneven p orbitals, which aren't counted, often outweigh it.", "The gradient at Au1, Au2 and Au3 is less sure than the known error says. Those of linear gold(I) were 11 to 38% too small, and those of square-planar gold(III) up to 1.9 mm/s off, most of all where the measured one is near zero.", "At Zr and In, a coarser mesh of k-points may change the gradient by up to a quarter, or by 0.04 × 10²¹ V/m² where it is small."]}, "run_times": {"this_property": ["r²SCAN single point with electric field gradients (8 atoms, 2,880 k-points): 54 s on 16 vCPUs (Intel Xeon).", "r²SCAN single point with electric field gradients on a coarser k-mesh as a check (8 atoms, 1,344 k-points): 2.4 min on 4 vCPUs (Intel Xeon).", "r²SCAN single point (8 atoms, 576 k-points): 19 s on 16 vCPUs (AMD EPYC).", "Together these used 29 vCPU-minutes."]}}